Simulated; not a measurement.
{"formula": "BaGa2Se2S2", "space_group": "Cccm", "property": "infrared spectrum", "method": {"name": "r²SCAN+rVV10, from the harmonic vibrations at Γ and the Born charges, with the response to a field in r²SCAN", "program": "dft", "known_error": "In our tests of r²SCAN on 200 measured infrared and Raman lines of 41 crystals, half of the frequencies were within 1.6% and nine in ten within 7%, soft ones worst, but no intensity was compared with a measurement."}, "notes": ["By symmetry, the optical modes are 5Ag + 6B1g + 5B2g + 5B3g, seen in Raman spectra alone; 3B1u + 6B2u + 6B3u, seen in infrared spectra alone; and 3Au, seen in neither.", "Only a few kinds of bond are examined in naming a mode's motion, so it may also stretch others.", "The lines are at their harmonic, transverse frequencies. Stability away from Γ wasn't calculated. Intensities are areas, averaged over directions and for a mole of the formula as it's written. A relative one has the largest as 100, and is null where symmetry forbids the line. Brackets give the direction of the field that is absorbed. Only the main shares of the kinetic energy are given.", "The remaining notes are on the crystal's structure and ground state.", "The gap in r²SCAN+rVV10 is typically 20 to 30% too narrow, by our tests."], "values": {"infrared_active_lines": 15, "strongest_line_cm-1": 287, "its_intensity_km_per_mol": 712, "total_intensity_km_per_mol": 1763, "highest_polar_longitudinal_frequency_cm-1": 366, "lines": [{"frequency_cm-1": 34, "symmetry": "B3g", "relative_intensity": null, "raman_active": true, "kinetic_energy": "Ba 78%, Se 18%"}, {"frequency_cm-1": 48, "symmetry": "B3u (∥ a)", "relative_intensity": 0, "raman_active": false, "kinetic_energy": "Se 51%, Ga 39%"}, {"frequency_cm-1": 48, "symmetry": "B2u (∥ b)", "relative_intensity": 0, "raman_active": false, "kinetic_energy": "Se 43%, Ga 42%, S 16%"}, {"frequency_cm-1": 63, "symmetry": "B2g", "relative_intensity": null, "raman_active": true, "kinetic_energy": "Ba 88%"}, {"frequency_cm-1": 70, "symmetry": "B3u (∥ a)", "relative_intensity": 3, "raman_active": false, "kinetic_energy": "Ba 69%"}, {"frequency_cm-1": 70, "symmetry": "Au", "relative_intensity": null, "raman_active": false, "kinetic_energy": "Ga 59%, S 26%, Se 16%"}, {"frequency_cm-1": 85, "symmetry": "B2u (∥ b)", "relative_intensity": 7, "raman_active": false, "kinetic_energy": "Ba 68%, Se 20%"}, {"frequency_cm-1": 92, "symmetry": "B1g", "relative_intensity": null, "raman_active": true, "kinetic_energy": "Ga 47%, Se 42%"}, {"frequency_cm-1": 97, "symmetry": "B3g", "relative_intensity": null, "raman_active": true, "kinetic_energy": "Ga 67%, S 31%"}, {"frequency_cm-1": 98, "symmetry": "Ag", "relative_intensity": null, "raman_active": true, "kinetic_energy": "Ga 57%, Se 43%"}, {"frequency_cm-1": 100, "symmetry": "B2g", "relative_intensity": null, "raman_active": true, "kinetic_energy": "Se 56%, Ga 24%, S 19%"}, {"frequency_cm-1": 102, "symmetry": "B1u (∥ c)", "relative_intensity": 5, "raman_active": false, "kinetic_energy": "Ba 46%, Ga 33%, S 18%"}, {"frequency_cm-1": 107, "symmetry": "B2g", "relative_intensity": null, "raman_active": true, "kinetic_energy": "Ga 48%, Se 36%"}, {"frequency_cm-1": 113, "symmetry": "B3g", "relative_intensity": null, "raman_active": true, "kinetic_energy": "Se 76%, Ba 20%"}, {"frequency_cm-1": 119, "symmetry": "B1g", "relative_intensity": null, "raman_active": true, "kinetic_energy": "Ba 85%"}, {"frequency_cm-1": 133, "symmetry": "Au", "relative_intensity": null, "raman_active": false, "kinetic_energy": "Se 84%"}, {"frequency_cm-1": 145, "symmetry": "B1u (∥ c)", "relative_intensity": 12, "raman_active": false, "kinetic_energy": "Se 65%, Ba 26%"}, {"frequency_cm-1": 163, "symmetry": "B3g", "relative_intensity": null, "raman_active": true, "kinetic_energy": "S 86%"}, {"frequency_cm-1": 168, "symmetry": "B2g", "relative_intensity": null, "raman_active": true, "kinetic_energy": "S 79%"}, {"frequency_cm-1": 173, "symmetry": "Ag", "relative_intensity": null, "raman_active": true, "kinetic_energy": "Se 62%, Ga 33%"}, {"frequency_cm-1": 175, "symmetry": "B1g", "relative_intensity": null, "raman_active": true, "kinetic_energy": "Se 63%, Ga 30%"}, {"frequency_cm-1": 180, "symmetry": "B3u (∥ a)", "relative_intensity": 2, "raman_active": false, "kinetic_energy": "S 83%"}, {"frequency_cm-1": 182, "symmetry": "B2u (∥ b)", "relative_intensity": 15, "raman_active": false, "kinetic_energy": "S 82%"}, {"frequency_cm-1": 202, "symmetry": "B3u (∥ a)", "relative_intensity": 20, "raman_active": false, "kinetic_energy": "Se 55%, Ga 36%", "motion": "stretches Ga–Se"}, {"frequency_cm-1": 203, "symmetry": "B2u (∥ b)", "relative_intensity": 0, "raman_active": false, "kinetic_energy": "Se 53%, Ga 38%", "motion": "stretches Ga–Se"}, {"frequency_cm-1": 211, "symmetry": "Ag", "relative_intensity": null, "raman_active": true, "kinetic_energy": "Se 53%, Ga 45%", "motion": "stretches Ga–Se"}, {"frequency_cm-1": 213, "symmetry": "B1g", "relative_intensity": null, "raman_active": true, "kinetic_energy": "Se 52%, Ga 44%", "motion": "stretches Ga–Se"}, {"frequency_cm-1": 255, "symmetry": "B3u (∥ a)", "relative_intensity": 0, "raman_active": false, "kinetic_energy": "Ga 54%, Se 37%", "motion": "stretches Ga–Se"}, {"frequency_cm-1": 255, "symmetry": "B2u (∥ b)", "relative_intensity": 40, "raman_active": false, "kinetic_energy": "Ga 53%, Se 39%", "motion": "stretches Ga–Se"}, {"frequency_cm-1": 262, "symmetry": "B1g", "relative_intensity": null, "raman_active": true, "kinetic_energy": "Ga 41%, Se 38%, S 21%", "motion": "stretches Ga–Se"}, {"frequency_cm-1": 262, "symmetry": "Ag", "relative_intensity": null, "raman_active": true, "kinetic_energy": "Ga 41%, Se 39%, S 20%", "motion": "stretches Ga–Se"}, {"frequency_cm-1": 284, "symmetry": "B3g", "relative_intensity": null, "raman_active": true, "kinetic_energy": "S 77%, Ga 23%", "motion": "stretches Ga–S"}, {"frequency_cm-1": 287, "symmetry": "B3u (∥ a)", "relative_intensity": 100, "raman_active": false, "kinetic_energy": "S 69%, Ga 29%", "motion": "stretches Ga–S"}, {"frequency_cm-1": 293, "symmetry": "B2g", "relative_intensity": null, "raman_active": true, "kinetic_energy": "S 80%, Ga 20%", "motion": "stretches Ga–S"}, {"frequency_cm-1": 294, "symmetry": "B2u (∥ b)", "relative_intensity": 0, "raman_active": false, "kinetic_energy": "S 73%, Ga 26%", "motion": "stretches Ga–S"}, {"frequency_cm-1": 338, "symmetry": "B1u (∥ c)", "relative_intensity": 44, "raman_active": false, "kinetic_energy": "S 67%, Ga 33%", "motion": "stretches Ga–S"}, {"frequency_cm-1": 366, "symmetry": "Au", "relative_intensity": null, "raman_active": false, "kinetic_energy": "S 66%, Ga 33%", "motion": "stretches Ga–S"}, {"frequency_cm-1": 371, "symmetry": "B1g", "relative_intensity": null, "raman_active": true, "kinetic_energy": "S 73%, Ga 26%", "motion": "stretches Ga–S"}, {"frequency_cm-1": 371, "symmetry": "Ag", "relative_intensity": null, "raman_active": true, "kinetic_energy": "S 74%, Ga 24%", "motion": "stretches Ga–S"}]}, "structure": {"cell": {"a": 6.145, "b": 11.006, "c": 11.214}, "sites": [["Ba", "4a", 0, 0, 0.25], ["Ga", "8l", 0.0077, 0.2567, 0], ["Se", "8l", 0.2431, 0.9156, 0], ["S", "8k", 0.25, 0.25, 0.1556]], "relaxed_in": "r²SCAN+rVV10", "starting_structure": "a calculated one, made by putting other elements into a structure from the Materials Project or the Crystallography Open Database and relaxing it with the learned potential PET-OMat"}, "ground_state": {"method": "r²SCAN+rVV10", "program": "dft", "energy_above_hull_meV_per_atom": 11, "magnetic_order": "none"}, "notes_on_the_results": {"notes": ["The Born charges, as means over directions and each element's atoms, are 2.67 for Ba, 2.48 for Ga, −1.80 for Se and −2.02 for S. A line's dipole needn't follow from the mean Born charges, since their principal values run from 1.99 to 3.17 for Ba, from 1.70 to 3.60 for Ga, from −2.29 to −1.32 for Se and from −2.61 to −1.47 for S."]}, "run_times": {"this_property": ["r²SCAN+rVV10 finite-difference Γ-point phonons with their ground state (14 atoms, 48 k-points): 76 s on 16 vCPUs (AMD EPYC).", "r²SCAN DFPT permittivity and Born charges with their ground state (14 atoms, 48 k-points, further k-points of its own for the field's response): 23 s on 16 vCPUs (AMD EPYC).", "Together these used 26 vCPU-minutes."]}}